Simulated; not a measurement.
{"formula": "CsCeAgS3", "space_group": "Cmcm", "property": "spin–orbit splittings at the band edges", "method": {"name": "r²SCAN with spin–orbit coupling", "program": "dft", "known_error": "In our tests on 11 semiconductors with no atom heavier than tellurium, r²SCAN's split-off energies were typically 5% under the measured ones (in Carrier and Wei, arXiv:cond-mat/0403409), while its gaps are usually too narrow, and its spin splittings have had only one test against measurement (Sakano et al., arXiv:1205.3005)."}, "notes": ["The bands, and so the gap, were made self-consistent with spin–orbit coupling, with no atom moved.", "The crystal has an inversion, which with time reversal keeps every level twofold, so no band's spins are split.", "Coordinates of k are in the reciprocal axes of the conventional cell.", "The remaining notes are on the crystal's structure and ground state.", "r²SCAN leaves the 4f electron of trivalent Ce at the Fermi level, which can make an insulator a metal. A partly filled 4f shell has several states in r²SCAN, and a calculation can end in one that is up to 0.1 eV per atom above the lowest.", "r²SCAN+rVV10 puts Cu's and Ag's filled d levels too high, so such a compound's gap is typically 0.6 to 1.1 eV too narrow, and can close."], "caution": "The crystal's structure or ground state is in some doubt; see the notes after the results.", "structure": {"cell": {"a": 4.149, "b": 15.026, "c": 10.567}, "sites": [["Cs", "4c", 0, 0.2589, 0.25], ["Ag", "4c", 0, 0.5428, 0.25], ["Ce", "4a", 0, 0, 0], ["S", "4c", 0, 0.9446, 0.25], ["S", "8f", 0, 0.3824, 0.5408]], "relaxed_in": "r²SCAN+rVV10", "starting_structure": "a calculated one, made by putting other elements into a structure from the Materials Project or the Crystallography Open Database and relaxing it with the learned potential PET-OMat"}, "values": {"r²SCAN_gap_without_the_coupling_eV": 1.01, "r²SCAN_gap_with_the_coupling_eV": 0.9, "valence_top_at": "near k = (0, 1, 0.25)", "conduction_bottom_at": "zone-boundary point k = (0.5, 0.5, 0)", "valence_spin_splitting_meV": 0, "valence_spin_splitting_coefficient_α_eV_Å": 0, "conduction_spin_splitting_meV": 0, "conduction_spin_splitting_coefficient_α_eV_Å": 0}, "ground_state": {"method": "r²SCAN+rVV10", "program": "dft", "energy_above_hull_meV_per_atom": 0, "magnetic_order": "none"}, "notes_on_the_results": {"notes": ["Without the coupling, neither edge is a threefold level that lies clear of the other bands, so no split-off energy is given.", "The remaining notes are on the crystal's structure and ground state.", "Its Ce comes out tetravalent, with no moment, which is doubtful in a compound without N, O, F or Cl: in our tests Ce was trivalent in all 30 such compounds that had a gap and a measured structure, though most of their formulas ask for that. So the real crystal, if it exists, may have moments on Ce, and then a narrower gap or none, whatever the method's usual error."]}, "run_times": {"this_property": ["r²SCAN single point, 2 runs (12 atoms): 15 s (48 k-points) and 21 s (120 k-points) on 4 vCPUs (Intel Xeon).", "r²SCAN single point with band energies (12 atoms, 48 k-points, bands at 53 k-points): 7 s on 16 vCPUs (AMD EPYC).", "r²SCAN single point with band energies, 2 runs (12 atoms, 48 k-points): 25 s (bands at 28 k-points) and 28 s (bands at 33 k-points) on 4 vCPUs (Intel Xeon).", "r²SCAN+SOC single point with band energies (12 atoms, 48 k-points, with a search for the band edges over many further k-points): 21 s on 16 vCPUs (Intel Xeon).", "Together these used 13 vCPU-minutes."]}}